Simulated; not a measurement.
{"subject": "A step of wet etching: the Si–O bond of Si(CH₃)₃–OSiH₃, attacked in water by H₂O₂, keeping its O–O bond, with 3 further water molecules", "context": "The cluster is a free molecule that stands for one site of a low-k organosilicate, with no lattice to hold it. The etchant is met in peroxide baths. Clusters and etchants are crossed systematically, so this needn't be a workable etch, and one step's rate isn't a film's etch rate.", "cluster_smiles": "C[Si:1](C)(C)[O:2][SiH3]", "etchant_smiles": "[OH:3]O", "numbered_atoms": "1 is the centre, 2 leaves it, and 3 or an atom like it attacks. Protons on N, O, S and halogens are free to move, so the names are of the starting forms.", "total_charge": 0, "method": {"search": "A learned potential (OrbMol-v2), with a correction for the solvent that we fitted to DFT, searched at random for the complexes, intermediates and saddles, with protons passing directly or by way of the other molecules. It kept only paths on which the named etchant breaks the named bond, though a water may bind the centre too, and which leave the cluster's other bonds whole. So an attack by another of the molecules, on another bond or on a capping group may be faster. Most of that search ran on a quicker network that we taught to copy the potential, which then refined the lowest. All structures are closed shells, so no path by way of radicals, or of the solid's own electrons and holes, was searched.", "structures_and_vibrations": "B3LYP-D4 in PySCF, in a C-PCM continuum of water with SMD's radii (but at least 2 Å for metals), then converged the lowest candidates, followed each saddle downhill to both its ends by relaxations in short steps, and gave the vibrations, by differences of its forces. Its basis is def2-SVP on H to F, and def2-TZVP on heavier atoms without the main groups' f functions, with diffuse functions on N, chalcogens and halogens. Every structure, vibration and energy here is from DFT or beyond. ", "energies": "Final energies are single points by PySCF, in the def2-TZVPD basis with density fitting, in SMD's continuum of water at 25 °C, with SMD18's radii for Br and I and at least 2 Å for each metal. Elements past Kr have def2's scalar-relativistic core potentials, and there is no other relativity, no spin–orbit coupling and no counterpoise correction. The second continuum is C-PCM, with 1.2 times the van der Waals radii (1.32 Å for H, and at least 2.4 Å for metals) and no surface tensions. The values in a vacuum are on the same structures. There most ions with two or more negative charges don't bind their last electrons, which only the basis holds in. CCSD(T) is a composite estimate of its basis limit in a vacuum, with ωB97M-V's solvation energy added: Hartree–Fock in quadruple zeta, MP2's correlation extrapolated from triple and quadruple zeta (both by PySCF), and Psi4's DLPNO-CCSD(T) less its local MP2 in triple zeta, with its normal cut-offs, but for a tight one on pairs and looser ones on triples. The bases are jun-cc-pV(n+d)Z for H, B to F and Al to Cl, cc-pwCVnZ for the d block, and aug-cc-pwCVnZ less its highest diffuse shell for the heavier p block, with core potentials from Cu on. The d block's outer cores and the heavier p block's d shells are correlated, and other cores are frozen. On 14 small reactions of ours, the local approximation was 0.014 eV (0.6% of their mean size) from canonical CCSD(T) on average, and at most 0.04 eV (3%), and bound every complex a little too weakly.", "charges_and_bond_orders": "Charges, Wiberg's bond orders (both in intrinsic atomic orbitals) and frontier levels are ωB97M-V's in SMD. Atoms are numbered by their lines in that point's own structure, and angles are in degrees.", "free_energies": "A free energy adds to each method's energy the zero-point and thermal terms of a rigid rotor and harmonic oscillator, with Grimme's free-rotor entropy for soft modes, at 1 mol/L. Each state is the lowest arrangement that was found for it, with no symmetry number or entropy of conformers, so values are for one bond. Changes of conformer and of hydrogen bonds, the moves of protons away from an intermediate's centre or within the reactants' and products' complexes, and a metal's uptake of water are all taken to be fast.", "barriers_and_rates": "The barrier is the largest rise in free energy along the path, from the separate reactants, their complex, or any intermediate that is reached before that rise's top. B3LYP-D4, with estimated thermal terms, judges which minima off the path are so reached. But where such a minimum seemed deep enough to raise the barrier, and its way in lay within about 30 kJ/mol of that top, ωB97M-V at 25 °C settles it for all methods. Every method's barrier is along the path that is lowest by ωB97M-V, which needn't be its own lowest. Rates are Eyring's, with no tunnelling or recrossing. The continuum is that of pure water at 25 °C at every temperature, which is a rough stand-in for a hot or concentrated bath, and its own entropy is counted in the energy. Bringing molecules together costs a gas's entropy here, so a barrier from the separate reactants probably grows too fast with temperature, by roughly 15 kJ/mol in 100 K, and these rates give no reliable activation energy."}, "known_errors": "These calculations missed their check against measurements, in every method. On 31 measured rates of molecules in water, ωB97M-V's barriers are 13 kJ/mol (17%) off on average, which is over a hundredfold in rate. It orders 49 of 53 clearly different pairs of molecules' rates rightly, but its differences are about as far off as the measured ones are large. Against 19 etch rates of Si, Ge and their compounds, each taken as one site's barrier, it's 27 kJ/mol (30%) off, and orders only 16 of 21 clear pairs rightly, so it doesn't predict selectivities. Its 22 activation energies are 30 kJ/mol (51%) too low on average. No molecule tested an oxidation, fluoride's attack on Si, or any bond of Si or Ge but Si–O, and nothing tested HfO₂, ZrO₂, a low-k film or any III–V compound but AlN. For Si–O bonds, ωB97M-V's barriers are 13 kJ/mol (19%) too high on average for four methylsiloxanes with H₃O⁺ and OH⁻, but 30 (30%) too low against six etch rates of silica. In our own tests, three new searches in place of the one, with an earlier and less thorough way of following them up, moved 102 barriers by 4 kJ/mol (6%) on average, 13 of them by over 10, and by at most 26. Converging and vibrating the structures again in a triple-zeta basis on every atom moved 21 smaller cases' barriers by 1.2 kJ/mol (1.4%) on average, and by at most 4. The forces leave out the grid's response. Adding it, on a finer grid, moved 34 structures' free energies by 0.3 kJ/mol on average (0.4% of a typical barrier), and by at most 3.", "separate_reactants": {"about": "The zero of every level is the cluster alone at 1 mol/L, and the etchant together with its waters at 1 mol/L, each in the continuum.", "cluster": {"centre": "Si2", "centre's_charge": 1.59, "centre's_neighbours": [{"atoms": "Si2–O5", "group": "O(Si), which leaves", "length_ang": 1.673, "bond_order": 0.7, "charge": -1.01, "hydrogen_bonds_accepted": 0}, {"atoms": "Si2–C1", "group": "CH₃", "length_ang": 1.865, "bond_order": 0.82, "charge": -0.92, "angle_from_the_leaving_atom": 108}, {"atoms": "Si2–C3", "group": "CH₃", "length_ang": 1.862, "bond_order": 0.84, "charge": -0.91, "angle_from_the_leaving_atom": 107}, {"atoms": "Si2–C4", "group": "CH₃", "length_ang": 1.865, "bond_order": 0.82, "charge": -0.92, "angle_from_the_leaving_atom": 108}], "highest_filled_eV": -10.222, "lowest_empty_eV": 1.002}, "etchant_with_its_waters": {"molecules": "H₂O₂ + 3 H₂O", "highest_filled_eV": -10.452}}, "mechanism": "associative: the centre takes a new group, and the bond breaks afterwards", "lowest_path_found": [{"point": "the reactants' complex", "molecules": "Si₂C₃H₁₂O + H₂O₂ + 3 H₂O", "free_energy_at_25_C_kJ_per_mol": {"ωB97M-V": 29.5, "PBE0-D3(BJ)": 27.6, "r²SCAN-D4": 27.1, "LC-ωPBE-D3(BJ)": 29.6, "ωB97M-V in C-PCM": 32.7}, "energy_without_thermal_terms_by_ωB97M-V_kJ_per_mol": -27.2, "centre": "Si2", "centre's_charge": 1.57, "centre's_neighbours": [{"atoms": "Si2–O5", "group": "O(Si), which leaves", "length_ang": 1.691, "bond_order": 0.67, "charge": -0.99, "hydrogen_bonds_accepted": 1}, {"atoms": "Si2–C1", "group": "CH₃", "length_ang": 1.861, "bond_order": 0.83, "charge": -0.91, "angle_from_the_leaving_atom": 107}, {"atoms": "Si2–C3", "group": "CH₃", "length_ang": 1.864, "bond_order": 0.84, "charge": -0.91, "angle_from_the_leaving_atom": 108}, {"atoms": "Si2–C4", "group": "CH₃", "length_ang": 1.86, "bond_order": 0.84, "charge": -0.9, "angle_from_the_leaving_atom": 106}]}, {"point": "saddle 1", "what": "Between the two ends of its descents, Si2–O7 forms, H24 moves from O10 to O9 and H29 moves from O7 to O10.", "unstable_mode_per_cm": "141i", "that_mode_mostly_changes": ["O10–H24", "O9–H24"], "free_energy_at_25_C_kJ_per_mol": {"ωB97M-V": 135.8, "PBE0-D3(BJ)": 135.5, "r²SCAN-D4": 121.5, "LC-ωPBE-D3(BJ)": 139.1, "ωB97M-V in C-PCM": 147.7}, "energy_without_thermal_terms_by_ωB97M-V_kJ_per_mol": 75.5, "note": "By ωB97M-V, with the thermal terms, it lies under a neighbouring minimum, and so is no barrier from that side.", "centre": "Si2", "centre's_charge": 1.5, "centre's_neighbours": [{"atoms": "Si2–O5", "group": "O(Si), which leaves", "length_ang": 1.859, "bond_order": 0.45, "charge": -1.01, "hydrogen_bonds_accepted": 1}, {"atoms": "Si2–C1", "group": "CH₃", "length_ang": 1.9, "bond_order": 0.81, "charge": -0.87, "angle_from_the_leaving_atom": 89}, {"atoms": "Si2–C3", "group": "CH₃", "length_ang": 1.892, "bond_order": 0.82, "charge": -0.88, "angle_from_the_leaving_atom": 91}, {"atoms": "Si2–C4", "group": "CH₃", "length_ang": 1.884, "bond_order": 0.83, "charge": -0.88, "angle_from_the_leaving_atom": 96}, {"atoms": "Si2–O7", "group": "O(O)", "length_ang": 1.991, "bond_order": 0.37, "charge": -0.54, "hydrogen_bonds_accepted": 1, "angle_from_the_leaving_atom": 169}], "other_changing_bonds": [{"atoms": "O7–H29", "length_ang": 1.547, "bond_order": 0.19}, {"atoms": "O9–H24", "length_ang": 1.114, "bond_order": 0.52}, {"atoms": "O10–H24", "length_ang": 1.341, "bond_order": 0.32}, {"atoms": "O10–H29", "length_ang": 1.03, "bond_order": 0.66}]}, {"point": "intermediate 1", "what": "an adduct", "molecules": "Si₂C₃H₁₃O₃⁻ + H₃O⁺ + 2 H₂O", "free_energy_at_25_C_kJ_per_mol": {"ωB97M-V": 136.5, "PBE0-D3(BJ)": 136.7, "r²SCAN-D4": 122.9, "LC-ωPBE-D3(BJ)": 140.3, "ωB97M-V in C-PCM": 149.2}, "energy_without_thermal_terms_by_ωB97M-V_kJ_per_mol": 73.9, "centre": "Si2", "centre's_charge": 1.49, "centre's_neighbours": [{"atoms": "Si2–O5", "group": "O(Si), which leaves", "length_ang": 1.872, "bond_order": 0.44, "charge": -1.01, "hydrogen_bonds_accepted": 1}, {"atoms": "Si2–C1", "group": "CH₃", "length_ang": 1.892, "bond_order": 0.82, "charge": -0.88, "angle_from_the_leaving_atom": 89}, {"atoms": "Si2–C3", "group": "CH₃", "length_ang": 1.884, "bond_order": 0.83, "charge": -0.88, "angle_from_the_leaving_atom": 95}, {"atoms": "Si2–C4", "group": "CH₃", "length_ang": 1.901, "bond_order": 0.81, "charge": -0.87, "angle_from_the_leaving_atom": 89}, {"atoms": "Si2–O8", "group": "O(O)", "length_ang": 1.971, "bond_order": 0.38, "charge": -0.54, "hydrogen_bonds_accepted": 1, "angle_from_the_leaving_atom": 170}]}, {"point": "saddle 2", "what": "Between the two ends of its descents, Si2–O5 breaks, H27 moves from O9 to O10 and H28 moves from O10 to O5.", "unstable_mode_per_cm": "490i", "that_mode_mostly_changes": ["O10–H27", "O9–H27"], "free_energy_at_25_C_kJ_per_mol": {"ωB97M-V": 133.7, "PBE0-D3(BJ)": 133.2, "r²SCAN-D4": 119.0, "LC-ωPBE-D3(BJ)": 136.8, "ωB97M-V in C-PCM": 145.9}, "energy_without_thermal_terms_by_ωB97M-V_kJ_per_mol": 75.2, "note": "By ωB97M-V, with the thermal terms, it lies under a neighbouring minimum, and so is no barrier from that side.", "centre": "Si2", "centre's_charge": 1.49, "centre's_neighbours": [{"atoms": "Si2–O5", "group": "O(Si), which leaves", "length_ang": 1.914, "bond_order": 0.41, "charge": -1.0, "hydrogen_bonds_accepted": 1}, {"atoms": "Si2–C1", "group": "CH₃", "length_ang": 1.892, "bond_order": 0.82, "charge": -0.88, "angle_from_the_leaving_atom": 88}, {"atoms": "Si2–C3", "group": "CH₃", "length_ang": 1.884, "bond_order": 0.83, "charge": -0.88, "angle_from_the_leaving_atom": 94}, {"atoms": "Si2–C4", "group": "CH₃", "length_ang": 1.9, "bond_order": 0.81, "charge": -0.87, "angle_from_the_leaving_atom": 88}, {"atoms": "Si2–O8", "group": "O(O)", "length_ang": 1.929, "bond_order": 0.41, "charge": -0.55, "hydrogen_bonds_accepted": 1, "angle_from_the_leaving_atom": 169}], "other_changing_bonds": [{"atoms": "O5–H28", "length_ang": 1.549, "bond_order": 0.17}, {"atoms": "O9–H27", "length_ang": 1.17, "bond_order": 0.46}, {"atoms": "O10–H27", "length_ang": 1.256, "bond_order": 0.38}, {"atoms": "O10–H28", "length_ang": 1.028, "bond_order": 0.66}]}, {"point": "the products' complex", "molecules": "SiC₃H₁₀O₂ + SiH₄O + 3 H₂O", "free_energy_at_25_C_kJ_per_mol": {"ωB97M-V": 44.6, "PBE0-D3(BJ)": 41.8, "r²SCAN-D4": 38.4, "LC-ωPBE-D3(BJ)": 47.0, "ωB97M-V in C-PCM": 41.9}, "energy_without_thermal_terms_by_ωB97M-V_kJ_per_mol": -6.7, "centre": "Si2", "centre's_charge": 1.57, "centre's_neighbours": [{"atoms": "Si2–O5", "group": "OH(Si), which leaves", "length_ang": 4.101, "bond_order": 0, "charge": -0.91, "hydrogen_bonds_accepted": 1}, {"atoms": "Si2–C1", "group": "CH₃", "length_ang": 1.86, "bond_order": 0.84, "charge": -0.9}, {"atoms": "Si2–C3", "group": "CH₃", "length_ang": 1.86, "bond_order": 0.85, "charge": -0.9}, {"atoms": "Si2–C4", "group": "CH₃", "length_ang": 1.86, "bond_order": 0.84, "charge": -0.91}, {"atoms": "Si2–O7", "group": "O(O)", "length_ang": 1.717, "bond_order": 0.65, "charge": -0.53, "hydrogen_bonds_accepted": 1}]}], "barrier": {"at_25_C_kJ_per_mol": {"ωB97M-V": 136.5, "PBE0-D3(BJ)": 136.7, "r²SCAN-D4": 122.9, "LC-ωPBE-D3(BJ)": 140.3, "ωB97M-V in C-PCM": 149.2}, "range_over_the_methods_kJ_per_mol": 26.3, "that_range_as_percent_of_ωB97M-V's_barrier": 19, "by_ωB97M-V_it_runs": "from the separate reactants to intermediate 1", "its_parts_by_ωB97M-V_kJ_per_mol": {"energy_in_a_vacuum": 62.3, "the_continuum": 11.7, "zero_point_energy": 5.2, "thermal_enthalpy": -3.4, "minus_T_times_entropy": 60.7}, "the_same_rise_by_the_structures'_B3LYP-D4_kJ_per_mol": 145.4}, "rates": [{"celsius": 25, "barrier_by_ωB97M-V_kJ_per_mol": 136.5, "log10_of_the_rate_per_second_with_1_mol_per_L_of_etchant": {"ωB97M-V": -11.1, "PBE0-D3(BJ)": -11.2, "r²SCAN-D4": -8.7, "LC-ωPBE-D3(BJ)": -11.8, "ωB97M-V in C-PCM": -13.4}, "log10_of_the_dilute_rate_constant_from_the_separate_reactants_by_ωB97M-V_L_per_mol_s": -11.1}, {"celsius": 80, "barrier_by_ωB97M-V_kJ_per_mol": 147.8, "log10_of_the_rate_per_second_with_1_mol_per_L_of_etchant": {"ωB97M-V": -9.0, "PBE0-D3(BJ)": -9.0, "r²SCAN-D4": -7.0, "LC-ωPBE-D3(BJ)": -9.6, "ωB97M-V in C-PCM": -10.9}}], "net_reaction": {"about": "That bond's reaction with the neutral reagent, between separate molecules in the continuum with no explicit water, each at 1 mol/L but for water, which is pure. Against eight measured equilibria, ωB97M-V's net reactions are 28 kJ/mol (109%) too favourable for the four in which HF replaces a borate's OH, and 6 (47%) off on average for the rest.", "smiles": "C[Si](C)(C)O[SiH3] + OO >> C[Si](C)(C)OO + O[SiH3]", "free_energy_at_25_C_kJ_per_mol": {"ωB97M-V": 20.1, "PBE0-D3(BJ)": 22.4, "r²SCAN-D4": 17.8, "LC-ωPBE-D3(BJ)": 24.7, "CCSD(T)": 21.1, "ωB97M-V in C-PCM": 21.1}, "energy_without_thermal_terms_by_ωB97M-V_kJ_per_mol": 23.0}, "other_saddles_or_held_points": {"about": "These are the structures' own B3LYP-D4 energies, with no thermal terms, above the reactants' complex. None is on the paths above.", "list": [{"between": ["the reactants' complex", "the products' complex"], "is_a_saddle": true, "energy_kJ_per_mol": 133.5, "changing_bonds_ang": ["Si–O 1.91", "Si–O 1.89", "O–H 1.20", "O–H 1.21", "O–H 1.02", "O–H 1.56"]}]}, "starts_in_the_search": 10746, "series": ["Si–OSiH₃, with OH or CH₃ on the centre, in which what changes is the number of CH₃ groups on the centre", "Si–OSiH₃, with F or CH₃ on the centre, in which what changes is the number of CH₃ groups on the centre", "Si–OSiH₃, with OSiH₃ or CH₃ on the centre, in which what changes is the number of CH₃ groups on the centre", "Si(CH₃)₂R–OSiH₃, in which what changes is the group R on the centre", "Si(CH₃)₃–OSiH₃ with each etchant"], "structures_ang": {"the separate cluster": ["C 0.764 1.252 1.228", "Si 0.421 -0.185 0.090", "C 1.201 -1.754 0.718", "C 0.972 0.202 -1.650", "O -1.230 -0.450 0.065", "Si -2.669 0.259 -0.264", "H 1.847 1.455 1.278", "H 0.409 1.042 2.251", "H 0.264 2.168 0.873", "H 2.298 -1.651 0.758", "H 0.963 -2.605 0.058", "H 0.844 -1.995 1.733", "H 0.472 1.108 -2.032", "H 0.740 -0.631 -2.334", "H 2.061 0.376 -1.682", "H -2.909 1.408 0.646", "H -3.740 -0.747 -0.069", "H -2.708 0.747 -1.667"], "the reactants' complex": ["C 0.951 -1.466 0.807", "Si -0.551 -1.565 -0.288", "C -1.616 -3.031 0.147", "C -0.092 -1.554 -2.090", "O -1.466 -0.168 -0.020", "Si -2.682 0.274 1.009", "O 0.512 2.132 2.037", "O 0.195 3.317 1.275", "O 3.039 1.687 1.231", "O -0.242 2.051 -1.095", "O 2.416 1.397 -1.414", "H 0.661 -1.385 1.868", "H 1.567 -0.591 0.551", "H 1.573 -2.369 0.690", "H -1.921 -3.007 1.207", "H -2.527 -3.062 -0.474", "H -1.058 -3.967 -0.020", "H 0.506 -2.448 -2.335", "H -0.990 -1.558 -2.729", "H 0.509 -0.666 -2.343", "H -2.331 -0.071 2.408", "H -3.940 -0.422 0.642", "H -2.865 1.737 0.880", "H -0.027 2.941 0.383", "H 2.891 1.577 0.257", "H 3.606 2.468 1.316", "H 1.468 1.972 1.797", "H -0.758 2.452 -1.810", "H -0.743 1.251 -0.813", "H 2.464 0.470 -1.691", "H 1.451 1.604 -1.387"], "saddle 1": ["C 0.468 -1.826 -0.148", "Si -0.298 -0.194 -0.747", "C 0.054 1.547 -0.097", "C -1.424 -0.289 -2.254", "O -1.650 -0.412 0.511", "Si -3.253 -0.159 0.561", "O 1.368 -0.133 -1.834", "O 1.484 1.012 -2.728", "O 2.287 -0.132 2.305", "O 3.114 0.230 0.025", "O -0.235 -0.243 2.793", "H 0.634 -1.828 0.939", "H -0.270 -2.619 -0.354", "H 1.410 -2.108 -0.638", "H -0.897 2.087 0.042", "H 0.695 2.141 -0.761", "H 0.540 1.500 0.889", "H -0.887 -0.150 -3.204", "H -1.924 -1.271 -2.288", "H -2.217 0.477 -2.206", "H -3.723 -0.274 1.969", "H -4.010 -1.152 -0.252", "H -3.637 1.195 0.067", "H 2.606 0.051 1.253", "H 1.310 0.608 -3.594", "H 2.654 0.575 2.863", "H 1.264 -0.141 2.453", "H 3.429 1.145 -0.046", "H 2.438 0.102 -0.742", "H -0.523 0.563 3.249", "H -0.807 -0.302 1.975"], "intermediate 1": ["C -1.531 0.896 -0.054", "Si 0.303 0.678 0.356", "C 1.257 2.268 0.688", "C 1.255 -0.954 0.564", "O 0.680 0.631 -1.477", "Si 1.869 1.191 -2.430", "O -0.939 1.406 2.877", "O -0.125 0.370 2.255", "O -1.787 -2.690 -0.294", "O -0.658 -1.543 -2.244", "O -1.660 -1.719 1.992", "H -2.159 1.104 0.822", "H -1.936 0.005 -0.556", "H -1.639 1.733 -0.763", "H 2.337 2.100 0.536", "H 0.950 3.063 -0.012", "H 1.122 2.649 1.711", "H 2.272 -0.798 0.167", "H 0.802 -1.757 -0.035", "H 1.348 -1.311 1.600", "H 1.798 0.514 -3.755", "H 1.762 2.659 -2.669", "H 3.226 0.939 -1.867", "H -0.283 1.880 3.416", "H -1.068 -0.902 2.140", "H -2.733 -2.723 -0.519", "H -1.294 -2.182 -1.069", "H -0.133 -0.722 -2.001", "H -0.019 -2.154 -2.641", "H -1.322 -2.404 2.590", "H -1.694 -2.227 0.673"], "saddle 2": ["C -1.532 0.889 -0.009", "Si 0.296 0.661 0.420", "C 1.273 2.254 0.665", "C 1.247 -0.972 0.619", "O 0.658 0.559 -1.457", "Si 1.808 1.170 -2.431", "O -0.892 1.474 2.890", "O -0.098 0.409 2.292", "O -1.757 -2.674 -0.403", "O -0.631 -1.536 -2.223", "O -1.690 -1.718 2.008", "H -2.165 1.097 0.864", "H -1.939 0.002 -0.516", "H -1.630 1.729 -0.716", "H 2.350 2.068 0.512", "H 0.967 3.023 -0.063", "H 1.151 2.678 1.672", "H 2.261 -0.819 0.215", "H 0.788 -1.777 0.028", "H 1.344 -1.322 1.657", "H 1.753 0.473 -3.747", "H 1.626 2.627 -2.683", "H 3.181 0.988 -1.881", "H -0.225 1.959 3.405", "H -1.105 -0.920 2.179", "H -2.703 -2.714 -0.624", "H -1.199 -2.098 -1.254", "H -0.104 -0.699 -1.943", "H 0.015 -2.152 -2.606", "H -1.361 -2.410 2.603", "H -1.688 -2.249 0.527"], "the products' complex": ["C 0.428 2.200 0.730", "Si 0.123 0.608 1.642", "C 1.502 -0.625 1.448", "C -0.321 0.919 3.421", "O 0.281 -0.097 -2.395", "Si 1.697 0.628 -2.846", "O -1.170 -0.233 0.887", "O -2.364 0.585 0.802", "O -2.070 1.144 -1.783", "O -1.493 -2.847 0.240", "O 0.335 -2.663 -1.757", "H -0.422 2.892 0.837", "H 0.596 2.023 -0.343", "H 1.323 2.696 1.139", "H 1.255 -1.581 1.936", "H 1.715 -0.818 0.385", "H 2.420 -0.231 1.915", "H -1.210 1.564 3.503", "H 0.513 1.425 3.936", "H -0.526 -0.026 3.950", "H 2.722 0.521 -1.777", "H 2.241 0.017 -4.086", "H 1.377 2.053 -3.090", "H -1.421 -1.912 0.551", "H -2.345 0.827 -0.172", "H -1.228 0.685 -2.028", "H -2.748 0.750 -2.353", "H -0.331 -2.813 -1.035", "H -1.216 -3.388 0.995", "H 0.287 -1.073 -2.161", "H 0.051 -3.228 -2.491"]}, "run_times": ["search by a learned potential (OrbMol-v2) plus a model of solvation (31 atoms): 662 s on 32 vCPUs (AMD EPYC).", "convergence of saddles, with the descents to their ends, by B3LYP-D4 in C-PCM water, in PySCF, 3 runs (31 atoms): 593 to 1,295 s each on 8 vCPUs (AMD EPYC, Intel Xeon).", "relaxation of the lowest candidates by B3LYP-D4 in C-PCM water, in PySCF, 3 runs (31 atoms): 598 to 645 s each on 8 vCPUs (AMD EPYC, Intel Xeon).", "vibrations by B3LYP-D4 in C-PCM water, in PySCF, 5 runs (31 atoms): 627 to 810 s each on 32 vCPUs (AMD EPYC, Intel Xeon).", "def2-TZVPD single points in PySCF, in four functionals in SMD water, and in ωB97M-V also in C-PCM and a vacuum, 11 runs (4 to 31 atoms): 22 to 1,550 s each on 4 vCPUs (AMD EPYC, Intel Xeon).", "search by a learned potential (OrbMol-v2) plus a model of solvation, 3 runs (13 to 18 atoms): 32 to 223 s each on 16 vCPUs (AMD EPYC).", "relaxation of the lowest candidates by B3LYP-D4 in C-PCM water, in PySCF, 5 runs (4 to 18 atoms): 17 to 288 s each on 4 vCPUs (AMD EPYC).", "vibrations by B3LYP-D4 in C-PCM water, in PySCF (18 atoms): 165 s on 16 vCPUs (AMD EPYC).", "vibrations by B3LYP-D4 in C-PCM water, in PySCF, 4 runs (4 to 16 atoms): 13 to 403 s each on 4 vCPUs (AMD EPYC, Intel Xeon).", "search by a learned potential (OrbMol-v2) plus a model of solvation, 2 runs (4 to 6 atoms): 18 to 60 s each on 4 vCPUs (AMD EPYC)."]}